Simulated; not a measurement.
{"formula": "Cs(NH3)NH2", "space_group": "Pnma", "property": "point defect", "of": {"defect": "interstitial Li"}, "method": {"name": "HSE06 supercell at one k-point, with the atoms held where r²SCAN left them after a search in PBEsol, and corrected for its size", "program": "VASP 6.6.1, with our DFT code for the band gap and the permittivities, and pydefect 0.10.1 for the correction"}, "notes": ["Charges from +1 to −1 were calculated, in a supercell of 128 atoms whose images lie 12.2 Å apart. There, at one mean-value k-point, away from Γ, VASP relaxed seven defect structures with PBEsol, and then, with r²SCAN, the best at each charge that the defect held. A relaxation stops, often at its first step in the second functional, once it is predicted to gain under 4 meV more in the first or 8 meV in the second, and that gain is counted. One that runs out of steps may have up to 50 meV left. The size correction (after Kumagai and Oba) uses a static permittivity of 5.5 to 9.7 by axis.", "Only its likeliest places were calculated, so a lower one may have been missed. Only the nearest neighbours are listed, so longer bonds may be left out.", "The remaining notes are on the crystal's structure and ground state.", "The gap in r²SCAN is typically 20 to 30% too narrow, by our tests."], "caution": "Some of these results are doubtful; see the notes after them.", "structure": {"cell": {"a": 7.167, "b": 5.336, "c": 9.915}, "sites": [["Cs", "4c", 0.2205, 0.25, 0.071], ["N", "4c", 0.1426, 0.25, 0.376], ["N", "4c", 0.4945, 0.25, 0.7398], ["H", "4c", 0.1252, 0.25, 0.4784], ["H", "4c", 0.1362, 0.25, 0.756], ["H", "4c", 0.2849, 0.25, 0.3667], ["H", "8d", 0.0488, 0.5933, 0.2928]], "relaxed_in": "r²SCAN", "starting_structure": "a calculated one from the Materials Project"}, "values": {"host_band_gap_eV": 3.93, "stable_charges": [1, 0], "transition_levels": [{"charges": "+1/0", "above_valence_band_eV": 3.81, "below_conduction_band_eV": 0.12, "kind": "shallow donor"}]}, "ground_state": {"method": "r²SCAN", "program": "our DFT code", "energy_above_hull_meV_per_atom": 0, "magnetic_order": "none"}, "notes_on_the_results": {"notes": ["VASP then ran HSE06 on two of the defect's structures and on the perfect cell, with the atoms held. Those are the states that were stable in r²SCAN or might become so, and the hybrid hasn't tested any other charge. The valence-band top is the perfect cell's highest level, moved by r²SCAN's step from its k-point to the true top, and the gap of 3.9 eV is HSE06's by our DFT code.", "As the Fermi level rises through the gap, the defect's charge goes from +1 to 0. (+1/0) is shallow: no deeper state of its electron was found, and a hydrogen-like model with a calculated band mass of 0.42 free-electron masses binds it by roughly 0.12 eV. No negative state was found to be stable in the gap.", "Counting from the valence-band top, the study from r²SCAN's energies, in the same gap, has (+1/0) shallow, about 0.12 eV from the conduction-band bottom by a hydrogen-like model.", "At a charge of +1, it has 3 H at 1.87 to 2.28 Å and 3 N at 1.91 to 2.04 Å, and one H atom has moved 0.9 Å away from it.", "In HSE06 some of the charge is in a band at a charge of 0, so that state is left out.", "These further numbers aren't settled. A state at a charge of 0 isn't counted, since some of the charge is in a band. If it is counted, then by HSE06's own states, at +1 and 0, (+1/0) lies 0.05 eV inside the conduction band. The energy of so spread an electron depends on the cell. At its one k-point, the perfect crystal's lowest empty level lies 0.41 eV above the conduction-band bottom, and the electron gains up to 0.09 eV by exchange with itself.", "A shallow level's depth isn't the hybrid's own, since the model takes its mass and permittivity from the study in r²SCAN. HSE06 often makes so wide a gap too narrow, by a few tenths of an eV or, in the widest, by over 2 eV, so levels may lie further from one edge or both than is given, and one just inside the true gap may be missed.", "The remaining notes are on the crystal's structure and ground state.", "Learned potentials relaxed some other structures of this formula and put them higher, and DFT didn't calculate them, so one may still be lower."], "on_the_method": {"known_error": "This sort of defect wasn't checked systematically, but donors' levels deeper than 0.1 eV were 0.3 eV from measured ones on average, and anion vacancies' 0.5 eV."}}, "run_times": {"this_property": ["Our DFT code, r²SCAN single point (32 atoms, 36 k-points): 10 s on 4 vCPUs (Intel Xeon).", "Our DFT code, HSE06 single point with band energies (32 atoms, 18 k-points, bands at 2 k-points): 38 s on 16 vCPUs (AMD EPYC).", "Our DFT code, r²SCAN single point with band energies (32 atoms, 64 k-points, bands at 4 k-points): 4 s on 16 vCPUs (AMD EPYC).", "Our DFT code, r²SCAN DFPT Γ-point phonons, permittivity and Born charges with their ground state (32 atoms, 36 k-points, further k-points of its own for the field's response): 45 s on 16 vCPUs (AMD EPYC).", "pydefect, finite-size charge corrections, 8 runs: 2 to 3 s each on 4 vCPUs, summing to 18 s.", "Its runs, timed or not, include those on the perfect crystal, and the semilocal search for the defect's structures."]}}